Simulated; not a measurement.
{"formula": "SrZr(PO4)2", "space_group": "P-1", "property": "point defect", "of": {"defect": "Ho on Sr's site"}, "method": {"name": "HSE06 supercell at one k-point, with the atoms held where r²SCAN left them after a search in PBEsol, and corrected for its size, with the 4f electrons of Ho held in the core, as many as Ho³⁺ has", "program": "VASP 6.6.1, with our DFT code for the band gap and the permittivities, and pydefect 0.10.1 for the correction", "known_error": "This sort of defect wasn't checked systematically, but donors' levels deeper than 0.1 eV were 0.3 eV from measured ones on average, and anion vacancies' 0.5 eV; any level at which the 4f shell of Ho gains or loses an electron is missing, and so is any charge that needs one."}, "notes": ["Charges from +1 to −1 were calculated, in a supercell of 96 atoms whose images lie 10.8 Å apart. There, at one mean-value k-point, away from Γ, VASP relaxed eleven defect structures with PBEsol, and then, with r²SCAN, the best at each charge that the defect held. A relaxation stops, often at its first step in the second functional, once it is predicted to gain under 4 meV more in the first or 8 meV in the second, and that gain is counted. One that runs out of steps may have up to 50 meV left. The size correction (after Kumagai and Oba) uses a static permittivity of 8.6 to 11.8 by axis.", "Only the nearest neighbours are listed, so longer bonds may be left out.", "The remaining notes are on the crystal's structure and ground state.", "The gap in r²SCAN is typically 20 to 30% too narrow, by our tests."], "caution": "Some of these results are doubtful; see the notes after them.", "structure": {"cell": {"a": 5.143, "b": 7.753, "c": 7.911, "alpha": 92.6, "beta": 95.97, "gamma": 90.35}, "sites": [["Sr", "2i", 0.1988, 0.0241, 0.2705], ["Zr", "2i", 0.1614, 0.5268, 0.2224], ["P", "2i", 0.2847, 0.2492, 0.872], ["P", "2i", 0.2995, 0.7098, 0.6251], ["O", "2i", 0.0617, 0.6858, 0.7281], ["O", "2i", 0.0878, 0.2574, 0.7091], ["O", "2i", 0.192, 0.4175, 0.9663], ["O", "2i", 0.2387, 0.0872, 0.961], ["O", "2i", 0.2697, 0.5803, 0.4732], ["O", "2i", 0.3105, 0.8971, 0.5778], ["O", "2i", 0.4301, 0.7266, 0.1679], ["O", "2i", 0.4518, 0.3335, 0.2594]], "relaxed_in": "r²SCAN", "starting_structure": "a calculated one from the Materials Project"}, "values": {"host_band_gap_eV": 6.1, "stable_charges": [1, 0], "further_charges_may_be_stable": true, "transition_levels": [{"charges": "+1/0", "above_valence_band_eV": 5.38, "below_conduction_band_eV": 0.71}]}, "ground_state": {"method": "r²SCAN", "program": "our DFT code", "energy_above_hull_meV_per_atom": 5, "magnetic_order": "none"}, "notes_on_the_results": {"notes": ["VASP then ran HSE06 on two of the defect's structures and on the perfect cell, with the atoms held. Those are the states that were stable in r²SCAN or might become so, and the hybrid hasn't tested any other charge. The valence-band top is the perfect cell's highest level, moved by r²SCAN's step from its k-point to the true top, and the gap of 6.1 eV is HSE06's by our DFT code.", "As the Fermi level rises through the gap, the defect's charge goes from +1 to 0. (+1/0) lies 5.38 eV above the valence-band top and 0.71 eV below the conduction-band bottom. No negative state was found to be stable in the gap (but no starting structure put a second electron into the first one's distortion).", "Counting from the valence-band top, the study from r²SCAN's energies, in the same gap, has (+1/0) at 4.68 eV. That study's energy at a charge of 0 isn't plain r²SCAN's, whose self-interaction tends to spread a carrier. The trapped electron's energy is taken from its orbital, as calculated in the same structure without that carrier.", "At a charge of +1, it has 8 O at 2.29 to 2.67 Å, where Sr had 9 O at 2.55 to 3.05 Å (of which 1 O is now 3.40 Å away). At a charge of 0, with one unpaired electron and 93% of the atoms' spin on one Zr, it has 8 O at 2.26 to 2.89 Å, where Sr had 9 O at 2.55 to 3.05 Å (of which 1 O is now 3.37 Å away).", "With self-interaction taken out, the study in r²SCAN traps an electron 1.41 eV from the conduction-band bottom, at a charge of 0. Methods can differ by half an eV or more on such a carrier, even on one structure.", "The 4f electrons of Ho are held in the core, so any band edge, level or trapping that they would bring is left out. At a charge of −1 the extra electrons spread widely from each of the search's usual starting structures that settled in PBEsol, whose conduction band lies too low. A DX centre isn't ruled out.", "HSE06 often makes so wide a gap too narrow, by a few tenths of an eV or, in the widest, by over 2 eV, so levels may lie further from one edge or both than is given, and one just inside the true gap may be missed."]}, "run_times": {"this_property": ["Our DFT code, r²SCAN single point (24 atoms, 36 k-points): 18 s on 4 vCPUs (Intel Xeon).", "Our DFT code, HSE06 single point with band energies (24 atoms, 16 k-points, bands at 2 k-points): 95 s on 16 vCPUs (AMD EPYC).", "Our DFT code, r²SCAN single point with band energies (24 atoms, 64 k-points, bands at 4 k-points): 11 s on 16 vCPUs (AMD EPYC).", "Our DFT code, r²SCAN DFPT Γ-point phonons, permittivity and Born charges with their ground state (24 atoms, 36 k-points, further k-points of its own for the field's response): 63 s on 16 vCPUs (AMD EPYC).", "pydefect, finite-size charge corrections, 20 runs: 2 to 3 s each on 4 vCPUs (AMD EPYC), summing to 52 s.", "Its runs, timed or not, include those on the perfect crystal, and the semilocal search for the defect's structures."]}}